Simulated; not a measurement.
{"formula": "Pb2CdCl6", "space_group": "Pnnm", "property": "relaxed structure and formation energy", "method": {"name": "r²SCAN+rVV10", "program": "dft"}, "notes": ["A learned potential took the relaxation's first steps, and DFT finished it. No distortion of lower symmetry was looked for, except any that an order of spins or orbitals brings, so the crystal may be unstable against one.", "The values with spin–orbit coupling rest on a further run, with no atom moved. All the others leave it out. In our tests on four compounds of Pb, formation energies lay 0.12 eV per atom below measured enthalpies on average without the coupling, and 0.03 below with it.", "The hull is built from a list of measured and predicted phases of these elements, in the same method. Most of those were relaxed by a learned potential and then loosely by DFT, which in a few left the potential's cell as it was.", "Without spin–orbit coupling, which lowers free atoms of Tl, Pb, Bi and Po, the cohesive energy is too high.", "A label such as Cl1 counts that element's sites, in the structure's order.", "The formation energy is relative to fcc Pb, hcp Cd and Cl₂ molecules.", "Our list of phases has no other structure of this formula, so none was compared.", "Without spin–orbit coupling, the gap in r²SCAN+rVV10 of a halide of Tl or Pb is typically about 10% too narrow.", "With spin–orbit coupling a gap in r²SCAN+rVV10 is usually too narrow, so it needn't be nearer the real one than the gap without."], "structure": {"cell": {"a": 6.303, "b": 7.113, "c": 12.075}, "sites": [["Pb", "4e", 0, 0, 0.1765], ["Cd", "2c", 0, 0.5, 0], ["Cl", "4g", 0.231, 0.1906, 0], ["Cl", "8h", 0.2402, 0.6593, 0.152]], "relaxed_in": "r²SCAN+rVV10", "before_relaxation": {"source": "a calculated one from the Alexandria database", "space_group": "Pnnm", "cell": {"a": 6.847, "b": 7.185, "c": 11.998}, "sites": [["Pb", "4e", 0, 0, 0.184], ["Cd", "2c", 0, 0.5, 0], ["Cl", "4g", 0.2054, 0.1858, 0], ["Cl", "8h", 0.2248, 0.6596, 0.1561]]}}, "values": {"formation_energy_eV_per_atom": -1.39, "energy_above_hull_meV_per_atom": 62, "cohesive_energy_eV_per_atom": 3.1, "band_gap_eV": 3.81, "gap_is_direct": true, "least_direct_gap_eV": 3.81, "density_g_per_cm3": 4.54, "volume_Å3_per_atom": 30.08, "magnetic_order": "none", "formation_energy_with_spin_orbit_eV_per_atom": -1.319, "band_gap_with_spin_orbit_eV": 3.18, "least_direct_gap_with_spin_orbit_eV": 3.23, "dimensions_of_bonding": 3, "is_polar": false, "nearest_neighbours_Å": {"Cd–Cl": 2.64, "Pb–Cl": 2.87}, "neighbours": {"Pb": "6 Cl (4 at 2.87 and 2 at 2.92 Å) [PbCl₆ octahedron, angles 78 to 96°]", "Cd": "6 Cl at 2.64 Å [CdCl₆ octahedron]", "Cl1": "1 Cd at 2.64 Å and 2 Pb at 2.92 Å", "Cl2": "1 Cd at 2.64 Å and 2 Pb at 2.87 Å"}, "lowest_mixture_of_other_formulas": [{"formula": "PbCl2", "space_group": "Pnma", "share_of_atoms": 0.667, "formation_energy_eV_per_atom": -1.464, "structure_is_from": "the Materials Project"}, {"formula": "CdCl2", "space_group": "R-3m", "share_of_atoms": 0.333, "formation_energy_eV_per_atom": -1.429, "structure_is_from": "the Materials Project"}], "energy_above_that_mixture_meV_per_atom": 62}, "notes_on_the_results": {"notes": ["Through its 6 Cl, Pb shares edges with 1 Pb and 2 Cd, and corners with 4 Pb (Pb–Cl–Pb 124°) and 2 Cd. Through its 6 Cl, Cd shares edges with 4 Pb, and corners with 4 Pb.", "No moments survive from a start with parallel spins.", "The band gap is direct, at Γ. The conduction bands are as low at a point near k = (0.39, 0, 0), to within 0.01 eV. Here k is in the reciprocal axes of the conventional cell."], "on_the_method": {"known_error": "On compounds with a large volume per atom in our tests, it missed measured formation enthalpies by 0.06 eV per atom and volumes by 1.7% on average. Its competing phases and elements may have used any of our builds. Put on one zero, their energies agreed within 0.13 meV per atom in nine of ten, but about one magnetic run in fifty ended in another state."}}, "run_times": {"relaxation_and_ground_state": ["The learned potential PET-MAD, first guess at the structure, which DFT may not use (18 atoms): 6 s on 4 vCPUs (AMD EPYC).", "r²SCAN+rVV10 single point, 2 runs (18 atoms, 18 k-points): 11 s and 23 s (spin-polarised) on 4 vCPUs (Intel Xeon).", "r²SCAN+rVV10 single point (18 atoms, 72 k-points): 8 s on 16 vCPUs (AMD EPYC).", "r²SCAN+rVV10 relaxation, 2 runs (18 atoms, 18 k-points): 7 s (2 steps) and 22 s (8 steps) on 16 vCPUs (Intel Xeon).", "r²SCAN+rVV10 single point with band energies, 2 runs (18 atoms, 18 k-points): 16 s (bands at 27 k-points) and 22 s (bands at 59 k-points) on 16 vCPUs (Intel Xeon).", "r²SCAN+rVV10+SOC single point with band energies, 2 runs (18 atoms, 18 k-points): 22 s (bands at 13 k-points) and 43 s (with a search for the band edges over many further k-points) on 16 vCPUs (Intel Xeon).", "Together these used 40 vCPU-minutes."]}}